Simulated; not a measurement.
{"formula": "Cs4La3NpS8", "space_group": "R-3m", "property": "orbital make-up of the electronic states", "method": {"name": "r²SCAN+rVV10, with Löwdin's projections of the states", "program": "our DFT code", "known_error": "In our tests on 61 crystals, our DFT code and VASP agreed within 0.05 eV on a centre and 1 point on a share nine times in ten, but another choice of orbitals often changes a share by 10 to 60% of itself, and typically moves a centre by 0.1 eV, or by 0.3 for an early metal's d and 0.7 for a metal's p."}, "notes": ["Our DFT code projects the states on free atoms' orbitals, made orthogonal by Löwdin's method, and our own script averages over energy, so counts and shares are approximate.", "A shell's centre is the mean energy of the middle 80% of its filled states, over all its element's atoms, and its marks are the means around their 10% and 90% points. Its count includes its share of the bonds, so a formally empty shell has one too.", "Energies are from the valence-band top, and states are counted down to −12 eV, or −17 for Cs 5p, La 5d, Np 6d and S 3p. A shell may have gaps between its marks, so its centre is a mean and needn't be a level. Weight in a distant band can pull a mark far out, and the centre too.", "In reality the 5f states of Np are much changed by spin–orbit coupling and by correlation, which are left out, so their figures are only a rough guide.", "The shares of the highest filled and the lowest empty state are means over any states that are degenerate with them. Those within 0.3 eV can differ, since a flatter band nearby can outweigh that state.", "The rest of the states lies in shells that aren't named, such as most elements' outer s, or in no orbital, as between the atoms. Most metals' empty p shells aren't projected on, so their neighbours' counts and shares take in part of that weight.", "The empty d shell of Cs isn't projected on, so the other atoms' shares take in part of that weight.", "The d shells of La and Np are wide enough to take in part of the neighbours' states, so their weight in the filled states can be too high.", "The f shell of La is empty in the free atom, so its count is mixed in from other states, and its weight in the filled states depends much on the projection.", "These states are calculated without spin–orbit coupling, which would split Cs 5p.", "The remaining notes are on the crystal's structure and ground state.", "A partly filled 5f shell has several states in r²SCAN, and a calculation can end in one that is up to 0.1 eV per atom above the lowest, with another gap and another ranking of the magnetic orders.", "The ground state's moments on neptunium are the spins alone, without the orbital moments that spin–orbit coupling brings. The real moments on neptunium, and their order, may be quite different, or they may vanish.", "r²SCAN puts the filled 5f levels of neptunium too high and the empty ones too low, so the real gap may be much wider than r²SCAN's.", "With spin–orbit coupling a gap in r²SCAN+rVV10 is usually too narrow, so it needn't be nearer the real one than the gap without.", "r²SCAN+rVV10 can choose the wrong magnetic order, or give one to a crystal that really has none."], "caution": "The crystal's structure or ground state is in some doubt; see the notes after the results.", "values": {"filled_shells": {"Cs 5p": {"electrons_per_atom": 6.0, "centre_eV": -9.27, "lower_mark_eV": -9.7, "upper_mark_eV": -9.0}, "La 5d": {"electrons_per_atom": 1.7, "centre_eV": null, "lower_mark_eV": null, "upper_mark_eV": -2.3}, "La 4f": {"electrons_per_atom": 0.2, "centre_eV": -2.15, "lower_mark_eV": -3.1, "upper_mark_eV": -1.6}, "Np 6d": {"electrons_per_atom": 1.9, "centre_eV": null, "lower_mark_eV": null, "upper_mark_eV": -2.4}, "Np 5f": {"electrons_per_atom": 4.2, "centre_eV": -0.33, "lower_mark_eV": -1.9, "upper_mark_eV": -0.1}, "S 3p": {"electrons_per_atom": 4.9, "centre_eV": -2.63, "lower_mark_eV": -3.5, "upper_mark_eV": -1.9}}, "shares_within_0.3_eV_of_the_valence_band_top_percent": {"Np 5f": 87, "S 3p": 8, "La 5d": 3, "La 4f": 1, "the rest": 2}, "shares_within_0.3_eV_of_the_conduction_band_bottom_percent": {"La 5d": 46, "Np 6d": 14, "S 3p": 6, "La 4f": 1, "Np 5f": 1, "the rest": 31}, "shares_of_the_highest_filled_state_percent": {"Np 5f": 79, "S 3p": 17, "La 4f": 3, "the rest": 2}, "shares_of_the_lowest_empty_state_percent": {"La 5d": 42, "Np 6d": 24, "S 3p": 5, "the rest": 29}, "other_spins_edge_below_the_valence_band_top_eV": 1.72, "other_spins_edge_above_the_conduction_band_bottom_eV": 0.11, "top_and_bottom_have_opposite_spins": false}, "structure": {"cell": {"a": 8.56, "c": 24.082}, "sites": [["Cs", "3a", 0, 0, 0], ["Cs", "9e", 0.5, 0, 0], ["La", "9d", 0.5, 0, 0.5], ["Np", "3b", 0, 0, 0.5], ["S", "6c", 0, 0, 0.2301], ["S", "18h", 0.1638, 0.8362, 0.5625]], "relaxed_in": "r²SCAN+rVV10", "starting_structure": "a calculated one from the Alexandria database"}, "ground_state": {"method": "r²SCAN+rVV10", "program": "our DFT code", "energy_above_hull_meV_per_atom": 2, "magnetic_order": "ferromagnetic", "kind_of_order_is_decided_in_this_method": false}, "notes_on_the_results": {"notes": ["Part of La 5d lies far down, among the s bands, which pull its lower mark down to −12.3 eV, and can pull its centre too, which comes out at −3.95 eV, so neither is given as a value.", "Part of Np 6d lies far down, among the s bands, which pull its lower mark down to −12.4 eV, and can pull its centre too, which comes out at −4.40 eV, so neither is given as a value.", "The highest energy at which Cs 5p holds most of the states is −8.94 eV, and the next band begins 4.70 eV above that.", "The remaining notes are on the crystal's structure and ground state.", "The magnetic order is undecided, since the lowest states are too close to rank with confidence.", "The gap depends on the order: in r²SCAN+rVV10 and on the same k-points, another state, with opposed spins and no net moment, has a gap that is 0.08 eV wider."]}, "run_times": {"this_property": ["Our DFT code, r²SCAN+rVV10 single point with density of states (16 atoms, 4×4×4 k-mesh, 8×8×8 k-mesh for the density of states, spin-polarised): 94 s on 16 vCPUs (Intel Xeon)."]}}